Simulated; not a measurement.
{"formula": "ZnS2O6·6H2O", "space_group": "P-1", "property": "spin–orbit splittings at the band edges", "method": {"name": "r²SCAN with spin–orbit coupling", "program": "dft", "known_error": "In our tests on 11 semiconductors with no atom heavier than tellurium, r²SCAN's split-off energies were typically 5% under the measured ones (in Carrier and Wei, arXiv:cond-mat/0403409), while its gaps are usually too narrow, and its spin splittings have had only one test against measurement (Sakano et al., arXiv:1205.3005)."}, "notes": ["The bands, and so the gap, were made self-consistent with spin–orbit coupling, with no atom moved.", "The crystal has an inversion, which with time reversal keeps every level twofold, so no band's spins are split.", "Coordinates of k are in the reciprocal axes of the conventional cell.", "The remaining notes are on the crystal's structure and ground state.", "In a crystal of molecules, the gap in r²SCAN+rVV10 was typically 35 to 45% narrower than by G₀W₀ in our tests."], "values": {"r²SCAN_gap_without_the_coupling_eV": 5.92, "r²SCAN_gap_with_the_coupling_eV": 5.92, "valence_top_at": "near k = (0.44, 0.46, −0.25)", "conduction_bottom_at": "near k = (0.02, 0.12, −0.25)", "valence_spin_splitting_meV": 0, "valence_spin_splitting_coefficient_α_eV_Å": 0, "conduction_spin_splitting_meV": 0, "conduction_spin_splitting_coefficient_α_eV_Å": 0}, "structure": {"cell": {"a": 6.299, "b": 6.761, "c": 6.663, "alpha": 101.69, "beta": 94.69, "gamma": 95.03}, "sites": [["Zn", "1a", 0, 0, 0], ["H", "2i", 0.193, 0.0797, 0.3963], ["H", "2i", 0.075, 0.4121, 0.1733], ["H", "2i", 0.1709, 0.6652, 0.8416], ["H", "2i", 0.1919, 0.8467, 0.301], ["H", "2i", 0.2977, 0.1402, 0.8044], ["H", "2i", 0.4017, 0.1561, 0.0277], ["S", "2i", 0.4943, 0.4539, 0.6453], ["O", "2i", 0.0354, 0.6956, 0.8952], ["O", "2i", 0.1229, 0.9679, 0.2899], ["O", "2i", 0.292, 0.6022, 0.3065], ["O", "2i", 0.3031, 0.0696, 0.9183], ["O", "2i", 0.3248, 0.285, 0.6048], ["O", "2i", 0.4421, 0.6334, 0.7871]], "relaxed_in": "r²SCAN+rVV10", "starting_structure": "a measured one from the Crystallography Open Database"}, "ground_state": {"method": "r²SCAN+rVV10", "program": "dft", "energy_above_hull_meV_per_atom": 34, "magnetic_order": "none"}, "notes_on_the_results": {"notes": ["Without the coupling, neither edge is a threefold level that lies clear of the other bands, so no split-off energy is given."]}, "run_times": {"this_property": ["r²SCAN single point (27 atoms, 36 k-points): 14 s on 4 vCPUs (Intel Xeon).", "r²SCAN single point (27 atoms, 144 k-points): 15 s on 16 vCPUs (Intel Xeon).", "r²SCAN single point with band energies, 3 runs (27 atoms, 36 k-points): from 8 s (bands at 45 k-points) to 36 s (bands at 151 k-points) on 16 vCPUs, summing to 56 s.", "r²SCAN+SOC single point with band energies (27 atoms, 36 k-points, with a search for the band edges over many further k-points): 13 s on 16 vCPUs (AMD EPYC).", "Together these used 23 vCPU-minutes."]}}